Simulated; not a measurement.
{"formula": "NaCa4(BO3)3", "space_group": "Ama2", "property": "phonon spectrum", "method": {"name": "harmonic phonons by finite displacements in r²SCAN", "program": "Our DFT code for the forces and phonopy 4.13 for the interpolation, with our own scripts for the force constants and sums", "known_error": "In our tests of r²SCAN, 11 of 136 crystals with a measured structure had an imaginary mode, and in 7 crystals whose lowest mode was at 20i to 73i cm⁻¹, VASP's lay within 9 cm⁻¹ of it."}, "notes": ["The force constants are from frozen waves at 6 distinct wavevectors, on a superlattice that is at least 12 Å across.", "The LO–TO splitting is from Born charges and ε∞ found by perturbation theory in our DFT code with r²SCAN.", "The optical frequencies at Γ are without the shift of the longitudinal modes.", "The zone's boundary is listed only where a wave doubles the cell.", "The dispersion's lines are in the reciprocal axes of the conventional cell, and run from Γ up to the wave that doubles the primitive cell. A point with * is interpolated, which is least sure for the lowest branches, and can make a real mode imaginary. At ζ = 0 the longitudinal modes have their shift for that direction. A mode with * that lies below the lowest calculated one may be the interpolation's own error. Only the lowest and the highest modes are listed, and … stands for the rest.", "A negative frequency is an imaginary one.", "Wavevectors q are in the reciprocal axes of the conventional cell. After ≡ comes the shortest equivalent one.", "The remaining notes are on the crystal's structure and ground state.", "The gap in r²SCAN is typically 20 to 30% too narrow, by our tests."], "caution": "Some of these results are doubtful; see the notes after them.", "structure": {"cell": {"a": 10.655, "b": 11.205, "c": 6.469}, "sites": [["Na", "4b", 0.25, 0.0727, 0.0051], ["Ca", "4a", 0, 0, 0.4318], ["Ca", "4b", 0.25, 0.3497, 0.205], ["Ca", "8c", 0.0282, 0.2861, 0.5719], ["B", "4a", 0, 0, 0.8558], ["B", "4b", 0.25, 0.1217, 0.4189], ["B", "4b", 0.25, 0.3286, 0.7792], ["O", "4a", 0, 0, 0.0672], ["O", "4b", 0.25, 0.0458, 0.5828], ["O", "4b", 0.25, 0.3602, 0.5744], ["O", "8c", 0.0284, 0.3964, 0.2506], ["O", "8c", 0.1389, 0.161, 0.3255], ["O", "8c", 0.1386, 0.3107, 0.885]], "relaxed_in": "r²SCAN", "starting_structure": "a measured one from the Crystallography Open Database"}, "values": {"has_imaginary_modes": true, "most_imaginary_frequency_cm-1": -42, "most_imaginary_at": "q = (0, 1/2, 1/2)", "highest_frequency_cm-1": 1378, "optical_frequencies_at_gamma_cm-1": [47, 47, 69, 93, 94, 100, 100, 114, 115, 120, 140, 144, 146, 150, 156, 160, 164, 166, 170, 188, 196, 198, 201, 201, 210, 210, 214, 222, 222, 226, 229, 237, 242, 243, 244, 249, 251, 254, 261, 263, 268, 269, 273, 277, 284, 290, 302, 305, 305, 311, 312, 313, 317, 317, 323, 329, 331, 339, 339, 348, 352, 353, 371, 567, 569, 599, 603, 603, 606, 626, 628, 628, 635, 636, 643, 725, 725, 746, 754, 761, 761, 908, 912, 930, 934, 943, 945, 1162, 1171, 1235, 1263, 1263, 1271, 1281, 1283, 1290, 1302, 1306, 1316], "highest_longitudinal_frequency_at_gamma_cm-1": 1378, "frequencies_at_zone_boundary_cm-1": {"q = (0, 1/2, 1/2)": [-42, 41, 56, 61, 74, 100, 104, 105, 108, 120, 123, 128, 140, 143, 148, 152, 155, 160, 167, 175, 183, 186, 191, 192, 199, 205, 209, 213, 216, 218, 222, 224, 224, 233, 240, 242, 244, 252, 258, 264, 264, 268, 269, 269, 270, 274, 278, 280, 287, 293, 298, 299, 306, 309, 310, 324, 325, 329, 333, 336, 349, 350, 355, 363, 378, 386, 569, 574, 604, 606, 606, 608, 616, 617, 619, 625, 631, 634, 724, 741, 746, 749, 757, 762, 911, 913, 933, 934, 946, 948, 1163, 1167, 1230, 1242, 1254, 1270, 1283, 1298, 1303, 1328, 1343, 1362], "q = (1/2, 1/2, 1/2)": [-28, -12, 64, 68, 86, 97, 103, 116, 118, 119, 120, 138, 141, 142, 148, 148, 150, 163, 170, 180, 180, 185, 191, 194, 196, 199, 212, 214, 217, 218, 222, 224, 225, 231, 235, 242, 246, 249, 253, 259, 261, 263, 265, 271, 277, 279, 285, 285, 288, 292, 293, 299, 303, 309, 312, 316, 322, 331, 331, 343, 352, 353, 364, 365, 370, 380, 570, 572, 602, 604, 608, 610, 617, 617, 620, 622, 633, 633, 724, 741, 748, 748, 756, 762, 911, 912, 932, 934, 947, 947, 1167, 1170, 1230, 1239, 1260, 1269, 1275, 1297, 1303, 1330, 1341, 1362], "q = (0, 0, 1) ≡ (0, 1, 0)": [-9, 49, 59, 70, 84, 90, 107, 114, 122, 124, 125, 137, 140, 141, 148, 151, 160, 167, 176, 180, 180, 186, 190, 193, 195, 201, 201, 205, 208, 212, 215, 228, 229, 236, 240, 243, 244, 246, 251, 256, 258, 258, 258, 270, 271, 271, 272, 275, 281, 294, 298, 307, 313, 319, 320, 324, 326, 328, 336, 340, 346, 350, 356, 366, 375, 376, 569, 574, 594, 598, 602, 613, 624, 625, 626, 630, 630, 631, 739, 745, 746, 754, 756, 756, 911, 912, 930, 932, 946, 948, 1164, 1165, 1225, 1239, 1268, 1272, 1280, 1298, 1299, 1318, 1330, 1348], "q = (1/2, 0, 0)": [39, 39, 56, 56, 78, 78, 89, 89, 99, 99, 121, 121, 138, 138, 144, 144, 146, 146, 164, 164, 180, 180, 188, 188, 198, 198, 201, 201, 210, 210, 226, 226, 227, 227, 239, 239, 246, 246, 250, 250, 261, 261, 267, 267, 277, 277, 288, 288, 298, 298, 301, 301, 314, 314, 317, 317, 325, 325, 333, 333, 338, 338, 346, 346, 405, 405, 567, 567, 600, 600, 605, 605, 627, 627, 633, 633, 640, 640, 725, 725, 754, 754, 761, 761, 910, 910, 932, 932, 944, 944, 1178, 1178, 1263, 1263, 1279, 1279, 1282, 1282, 1303, 1303, 1313, 1313], "q = (1/2, 0, 1) ≡ (1/2, 1, 0)": [46, 46, 70, 70, 90, 90, 110, 110, 119, 119, 129, 129, 147, 147, 154, 154, 168, 168, 176, 176, 181, 181, 190, 190, 200, 200, 207, 207, 211, 211, 214, 214, 225, 225, 239, 239, 245, 245, 249, 249, 259, 259, 266, 266, 270, 270, 279, 279, 294, 294, 300, 300, 315, 315, 318, 318, 329, 329, 340, 340, 343, 343, 363, 363, 379, 379, 571, 571, 600, 600, 603, 603, 626, 626, 627, 627, 630, 630, 741, 741, 751, 751, 756, 756, 912, 912, 931, 931, 947, 947, 1167, 1167, 1232, 1232, 1272, 1272, 1288, 1288, 1304, 1304, 1342, 1342]}, "dispersion_cm-1": {"(ζ, 0, 0)": {"ζ = 0": [0, 0, 0, 47, 47, 93, 94, 97, 100, 114, 115, 118, 120, 141, 144, 146, 150, "…", 1290, 1302, 1306, 1306, 1316], "ζ = 1/4*": [23, 29, 47, 54, 58, 85, 89, 93, 98, 103, 116, 126, 133, 142, 143, "…", 1287, 1302, 1305, 1310, 1315], "ζ = 1/2": [39, 39, 56, 56, 78, 78, 89, 89, 99, 99, 121, 121, 138, 138, 145, 145, 146, 146, 164, 164, 180, 180, 188, 188, 198, 198, 201, 201, 210, 210, "…", 1263, 1263, 1279, 1279, 1282, 1282, 1303, 1303, 1313, 1313]}, "(0, ζ, 0)": {"ζ = 0": [0, 0, 0, 47, 49, 69, 93, 94, 99, 100, 114, 115, 122, 140, 144, 147, 150, "…", 1290, 1296, 1306, 1316, 1346], "ζ = 1/2*": [33, 50, 59, 62, 76, 76, 90, 97, 106, 116, 117, 131, 139, 139, 145, 151, "…", 1295, 1297, 1316, 1324, 1347], "ζ = 1": [-9, 49, 59, 70, 84, 90, 107, 114, 122, 124, 125, 137, 140, 141, 148, "…", 1298, 1299, 1318, 1330, 1348]}, "(0, 0, ζ)": {"ζ = 0": [0, 0, 0, 47, 47, 69, 93, 97, 99, 100, 114, 115, 120, 140, 146, 149, 150, "…", 1290, 1302, 1306, 1316, 1378], "ζ = 1/2*": [-45, 39, 52, 61, 69, 101, 101, 110, 112, 127, 128, 130, 139, 139, 149, 150, "…", 1287, 1313, 1325, 1344, 1360], "ζ = 1": [-9, 49, 59, 70, 84, 90, 107, 114, 122, 124, 125, 137, 140, 141, 148, "…", 1298, 1299, 1318, 1330, 1348]}}, "density_of_states": {"bin_width_cm-1": 100, "percent_of_modes": [6, 18, 25, 14, 0, 2, 9, 6, 0, 6, 0, 2, 6, 4], "percent_imaginary": 0.5}, "mean_frequency_cm-1": null, "zero_point_energy_meV_per_atom": null, "vibrational_entropy_J_per_K_mol_atoms": null, "isochoric_heat_capacity_J_per_K_mol_atoms": null}, "ground_state": {"method": "r²SCAN", "program": "our DFT code", "energy_above_hull_meV_per_atom": 3, "magnetic_order": "none"}, "notes_on_the_results": {"notes": ["There are imaginary modes at 3 of the 6 wavevectors that were calculated. The lowest calculated mode is 42i cm⁻¹ at q = (0, 1/2, 1/2). It has 49% of its kinetic energy on Na, 34% on O and 11% on Ca. Na moves furthest. So the crystal would distort at 0 K, unless zero-point motion prevents it. Heat can make such a structure stable, which harmonic phonons can't show.", "The sums over the modes don't count as values, since they need every mode to be real. With every imaginary mode, which is 0.5% of all, taken as a real one of the same size, the sums over the zone give a mean frequency of 464 cm⁻¹, a zero-point energy of 86.4 meV per atom, and at 298 K an entropy of 18.6 and a heat capacity of 17.1 J/(K·mol of atoms). The lowest gap in the spectrum runs from 444 to 567 cm⁻¹."]}, "run_times": {"this_property": ["Our DFT code, r²SCAN single point (34 atoms, 32 k-points): 29 s on 4 vCPUs (AMD EPYC).", "Our DFT code, r²SCAN single point, 250 runs: from 10 s (34 atoms, 32 k-points) to 31 s (68 atoms, 16 k-points) on 16 vCPUs (AMD EPYC), summing to 79 min.", "Our DFT code, r²SCAN DFPT permittivity and Born charges with their ground state (34 atoms, 24 k-points, further k-points of its own for the field's response): 23 s on 16 vCPUs (AMD EPYC).", "phonopy, phonon spectrum and thermal properties from given force constants (34 atoms): 16 s on 4 vCPUs (AMD EPYC).", "phonopy, phonon density of states from given force constants (34 atoms): 6 s on 4 vCPUs (AMD EPYC).", "phonopy, phonon dispersion from given force constants (34 atoms): 3 s on 4 vCPUs (AMD EPYC).", "Together these used 21 vCPU-hours."]}}